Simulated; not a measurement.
{"formula": "Sc3GaO6", "space_group": "R-3", "property": "point defect", "of": {"defect": "Mg on Ga's site", "site": ["Ga", "3b", 0, 0, 0.5]}, "method": {"name": "r²SCAN supercell at one k-point, searched from several starting structures in PBEsol, corrected for its size, and set against HSE06's band edges", "program": "VASP 6.6.1, with our DFT code for the band edges and the permittivity, and pydefect 0.10.1 for the correction", "known_error": "Twenty-four acceptors' levels were 0.26 eV from measured ones on average, and mostly too deep, and localised holes were up to 0.8 eV too deep; formation energies were 0.5 eV off for Schottky and Frenkel pairs, nearly all in halides, and a like calculation of neutral oxygen vacancies was 0.8 eV off."}, "notes": ["The remaining notes are on the crystal's structure and ground state.", "The gap in r²SCAN is typically 20 to 30% too narrow, by our tests."], "caution": "Some of these results are doubtful; see the notes after them.", "structure": {"cell": {"a": 8.773, "c": 10.228}, "sites": [["Sc", "18f", 0.0421, 0.2673, 0.2057], ["Ga", "3a", 0, 0, 0], ["Ga", "3b", 0, 0, 0.5], ["O", "18f", 0.0253, 0.2077, 0.4006], ["O", "18f", 0.0272, 0.1867, 0.8791]], "relaxed_in": "r²SCAN", "starting_structure": "a calculated one from the Alexandria database"}, "values": {"host_band_gap_eV": 6.26, "stable_charges": [0, -1], "further_charges_may_be_stable": true, "transition_levels": [{"charges": "0/-1", "above_valence_band_eV": 0.83, "below_conduction_band_eV": 5.43, "kind": "hole localised at the defect"}], "formation_energy_with_fermi_level_at_valence_band_top_eV": {"+1": 2.21, "0": 2.18, "-1": 3.01}, "formation_energy_with_fermi_level_in_mid_gap_eV": -0.12, "growth_for_these_energies": {"favours_the_defect": "most", "chemical_potentials_from_elements_at_0_K_eV": {"Mg": -5.21, "Ga": -3.57}, "in_equilibrium_with": ["the phases into which the crystal would decompose, in its place", "O₂ gas at 1000 K and 1 bar", "solid Sc₂O₃ from the Materials Project", "solid MgGa₂O₄ from OQMD"]}, "unpaired_electrons": {"0": 1, "-1": 0}, "capture_of_a_carrier": {"charge_before": 0, "captures": "electron", "zero_phonon_line_eV": 5.43, "relaxation_energy_eV": 1.06, "mean_phonon_energy_meV": 57, "huang_rhys_factor": 18.5, "classical_barrier_to_nonradiative_capture_eV": 4.47, "emission_peak_if_radiative_eV": 4.36, "emission_width_at_300_K_eV": 0.65}}, "ground_state": {"method": "r²SCAN", "program": "our DFT code", "energy_above_hull_meV_per_atom": 11, "magnetic_order": "none"}, "notes_on_the_results": {"notes": ["Charges from +1 to −1 were calculated, in a supercell of 80 atoms whose images lie 10.2 Å apart. There, at one mean-value k-point, away from Γ, VASP relaxed eight defect structures with PBEsol, and then, with r²SCAN, the best at each charge that the defect held. A relaxation stops, often at its first step in the second functional, once it is predicted to gain under 4 meV more in the first or 8 meV in the second, and that gain is counted. One that runs out of steps may have up to 50 meV left. The size correction (after Kumagai and Oba) uses a static permittivity of 12.9 to 14.4 by axis. Of two sites it is on the one that is lowest at a charge of −1, by 0.19 eV in PBEsol. Its other charges were started only there, and on another site its levels may differ.", "Aligned by the mean electrostatic potential, HSE06's valence-band top lies 0.72 eV below r²SCAN's, and its conduction-band bottom 0.58 eV above r²SCAN's, whose gap is 4.96 eV with the supercell's settings. Unless it is said below, a deep level stays put while those edges move, so its depth changes by that edge's shift.", "At the level (0/−1) the hole is localised on a single O (one with 1 Mg and 3 Sc neighbours). Its energy is taken from the orbital that it empties, in the distorted cell with that orbital filled, since r²SCAN would spread it out, and moves with the valence-band top from r²SCAN to HSE06. It isn't known whether the defect can turn positive, since no starting structure put a second hole into the first one's distortion.", "At a charge of −1, it has 6 O at 2.07 Å, where Ga had 6 O at 2.00 Å. At a charge of 0 the defect has the localised hole. 53% of its orbital is on one O, with 21% on another O nearby. The first O's 3 bonds to Sc, of 2.01 to 2.14 Å, lengthen by between 0.07 and 0.12 Å, and its bond to Mg, of 2.06 Å, lengthens by 0.10 Å.", "At a charge of +1 it or the atoms near it can rearrange, but the best such structure that was found misses being stable by 0.03 eV where it comes nearest: it has 6 O at 1.93 to 2.08 Å, where Ga had 6 O at 2.00 Å, and lies 0.3 Å off the site.", "These energies put the crystal 11 meV per atom above its competing phases of other formulas, which is within the functional's error, so it is taken as level with them, which narrows the chemical potentials' range or fixes them.", "At a charge of 0 the defect can capture an electron from the conduction-band bottom, which frees 5.43 eV. The atoms then move, by 1.9 amu^½ Å in mass-weighted distance, and give 1.06 eV to phonons, so the emission peaks at 4.36 eV. Of that relaxation, 0.30 eV is the correction for the cell's size, mostly for the ions' polarisation beyond it. The motion and its forces are only those within the cell. By the forces that set off that motion, the phonons' mean energy is 57 meV, and so the Huang–Rhys factor is 19. That makes the band 0.58 eV wide at half its height in the cold, and 0.65 eV at 300 K. The two states' parabolas cross 4.5 eV up, which is the classical barrier to capture without light. Any error in HSE06's gap passes into these energies. Stiff modes rule the phonons' mean energy, so the Huang–Rhys factor is a lower bound. The electron is taken from its band's edge, though by this method it first traps itself in this crystal, by perhaps 0.24 eV, which would lower the zero-phonon line by as much. In our tests in GaN, this method's emission peaks were 0.15 to 0.9 eV too low.", "By this method a hole also traps itself in the perfect crystal, by 0.46 eV, so no more than the rest of its depth binds it to the defect.", "O₂ is taken as no richer than at 1000 K and 1 bar, and all else is at 0 K. With the Fermi level less than 3.25 eV below the conduction-band bottom its energy is below zero, so it would form until it had pushed the Fermi level back.", "Only the nearest neighbours are listed, so longer bonds may be left out. HSE06 often makes so wide a gap too narrow, by a few tenths of an eV or, in the widest, by over 2 eV, so levels may lie further from one edge or both than is given, and one just inside the true gap may be missed. The edges' error also passes into the formation energies of charged states, and of those with a shallow or localised carrier.", "The remaining notes are on the crystal's structure and ground state.", "Learned potentials relaxed some other structures of this formula and put them higher, and DFT didn't calculate them, so one may still be lower."]}, "run_times": {"this_property": ["Our DFT code, r²SCAN single point (20 atoms, 54 k-points): 9 s on 4 vCPUs (Intel Xeon Platinum 8259CL).", "Our DFT code, HSE06 single point with band energies (20 atoms, 3×3×3 k-mesh, bands at 4 k-points): 95 s on 16 vCPUs (Intel Xeon).", "Our DFT code, r²SCAN single point with band energies (20 atoms, 81 k-points, bands at 4 k-points): 8 s on 4 vCPUs (Intel Xeon 6975P-C).", "Our DFT code, r²SCAN DFPT Γ-point phonons, permittivity and Born charges with their ground state (20 atoms, 54 k-points, further k-points of its own for the field's response): 75 s on 4 vCPUs (AMD EPYC 9R45).", "pydefect, finite-size charge corrections, 11 runs: 2 to 3 s each on 4 vCPUs, summing to 26 s.", "Its runs, timed or not, include those on the perfect crystal, and any on an element, but not those behind its hull of competing phases."]}}